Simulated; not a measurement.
{"fragment": "Ir(EtCp)(cod)", "formula": "IrC15H21", "covered_by": "CO*, 6 in the cell, or 3.7 a nm²", "abbreviations": {"EtCp": "ethylcyclopentadienyl, C7H9", "cod": "1,5-cyclooctadiene, C8H12"}, "face": "Ir(111)", "about": "Part of a network of reactions for the thermal atomic layer deposition of Ir on itself. The slab was cut from the crystal at rev-vdW-DF2's lattice (a = 3.859 Å), and is 11.1 Å thick, with its lowest 67% of atoms held. In rev-vdW-DF2's tests of this slab with Cl, CO and an adatom, a finer k-mesh than the energies' moved an energy of adsorption by up to 0.02 eV (1.0%), a wider cell (where the site was the same) by 0.05 eV (2.3%), and more held layers by 0.06 eV (2.9%), where the percentages are of those energies' mean size.", "method": "Plane-wave PAW DFT in our DFT code. rev-vdW-DF2 made the structures and vibrations, from starts that learned potentials proposed, and r²SCAN+rVV10, optB88-vdW and RPBE are single points on those structures. optB88-vdW is close kin to rev-vdW-DF2, so their agreement shows little. RPBE has no dispersion, so it binds large fragments too weakly, to the slab and to each other. A star marks what is adsorbed. Energies are electronic, with no zero-point energy unless they say so. PET-MAD ran with D3 dispersion. The slab is Ir150, with its lowest 100 atoms held, in a cell of 1.61 nm² by 32.5 Å, with a dipole correction. Its k-mesh is 2×2 shifted for structures and 3×3 shifted for energies, which are extrapolated from a Gaussian smearing of 0.2 eV. Each energy had a search for lower electronic states. rev-vdW-DF2's also tested for a magnet, and the other methods have spin only where it found one. In a bond or a structure the slab's atoms are marked (s) and the layer's (l), and z is from the slab's highest atom under the layer alone. Atoms count as bonded within 1.22 times the sum of their covalent radii plus 0.1 Å, and hollows of different stacking aren't told apart. Wavenumbers are with the slab held still, so by the reduced mass the stretch of a bond to one of its atoms is too low, by up to about half where that atom is much the lighter. The layer is held still too, so the stretch of a heavy atom's bond to one of its light atoms can be several times too low. The layer's copies are spectators, and whatever the equation names is added to them. Every structure has that same count, which stay whole on the slab but are arranged anew, and its energy is taken against the layer alone, as its own search arranged it, which needn't be the lowest way. What is added can squeeze the spectators into the rest of a small cell, which can cost more than on a wide face at this coverage. Only a metal atom that is added, bare or in a complex, may bond to spectators, and not if one of its ligands is their like. Any other bond to one counts as another species, and so as another step. Whether such a layer would form, or last at a process's temperature, isn't tested here.", "the_layer_alone_in_rev-vdW-DF2": {"copies_by_their_bonds": {"C to 1 Ir": 6}}, "known_errors": ["Against 9 binding energies of H, O and small molecules on Ru, Rh and Ir, derived from measurements, the mean absolute error was 0.33 eV (29% of the mean size) in rev-vdW-DF2, 0.49 (43%) in r²SCAN+rVV10, 0.33 (29%) in optB88-vdW and 0.29 (25%) in RPBE. In rev-vdW-DF2, all of them were too strong. RPBE's error is mostly that of NH₃ and two alkanes, which it binds too weakly or not at all. In rev-vdW-DF2, 7 differences between them of over 0.2 eV (0.61 on average) were 25% off, and 100% had the right sign. So rev-vdW-DF2 missed our pass mark (0.2 eV and 25%, with differences under 50% off and 85% right in sign). Trends between faces are barely tested. No measured case had a halogen, a precursor or a large ligand, or was on Mo or a compound.", "In all 26 whole reactions that were checked against tabulated enthalpies (of metal halides, carbonyls and RuO₄), all four methods put the way from the gaseous precursor to the film too far uphill, by a mean 1.6 to 1.9 eV a molecule (47% to 57% of the mean size). Their spread doesn't show this error, and how it's shared among the steps is unknown.", "That check is of clean faces. Among spectators only two values were checked, water's binding among O on Ru and CO's barrier to burning among O on Rh (with 0.44 of a layer, against the measured 0.5), and the mean absolute error was 0.18 eV (20% of the mean size) in rev-vdW-DF2, 0.33 (37%) in r²SCAN+rVV10, 0.18 (21%) in optB88-vdW and 0.27 (30%) in RPBE. These are too few for a pass.", "A lower arrangement may exist. A fragment that is no step's reactant has seldom had such a start.", "Of 161 random states and tops on covered faces, a search twice as long from another seed found one lower by over 0.1 eV for 29 (18%), by 1.12 eV at most, and only a higher one for 25. It found one for 1 of the 2 that had none.", "In 14 random cases with no spin in the narrower cells, VASP's r²SCAN+rVV10 gave the saddles' heights over their two ends within 0.008 eV of this program's on average (1.0% of their mean size), and 0.04 eV at worst."], "search": "The learned potential PET-MAD relaxed 56 starts, and then 32 changes to the lowest. The starts brought the free molecule down onto the layer or into a hole in it, or took its poses from the clean face, so a lower form may lie behind a barrier. Another learned potential relaxed the lowest again. DFT relaxed 5 of the proposed structures.", "reaction": "Ir(EtCp)(cod)(g) → Ir(EtCp)(cod)*", "its_energy_eV": {"covered": {"rev-vdW-DF2": -1.4, "r²SCAN+rVV10": -1.81, "optB88-vdW": -1.67, "RPBE": 0.89, "range": "2.70 eV, 187% of their mean size (0.41 eV without RPBE)", "signs": "differ, but only by RPBE's"}, "clean": {"rev-vdW-DF2": -1.34, "r²SCAN+rVV10": -1.66, "optB88-vdW": -1.46, "RPBE": 0.24}}, "rise_from_the_clean_face_eV": {"rev-vdW-DF2": -0.06, "r²SCAN+rVV10": -0.15, "optB88-vdW": -0.21, "RPBE": 0.64, "range": "0.85 eV, 321% of their mean size (0.15 eV without RPBE)", "signs": "differ, but only by RPBE's"}, "in_rev-vdW-DF2": {"bonded": "no bond to the slab", "bonded_on_the_clean_face": "C to 1 Ir", "bonds_to_the_slab_Å": "none, and the nearest contact is 2.15 Å", "own_bonds_Å": {"C2–C6": 1.53, "Ir1–C9": 2.28, "C6–C9": 1.5, "Ir1–C10": 2.21, "C9–C10": 1.45, "Ir1–C12": 2.24, "C10–C12": 1.44, "Ir1–C14": 2.23, "C12–C14": 1.43, "Ir1–C16": 2.28, "C9–C16": 1.43, "C14–C16": 1.44, "Ir1–C18": 2.14, "Ir1–C20": 2.14, "C18–C20": 1.44, "C20–C22": 1.53, "C22–C25": 1.54, "Ir1–C28": 2.12, "C25–C28": 1.51, "Ir1–C30": 2.1, "C28–C30": 1.44, "C30–H31": 1.14, "C30–C32": 1.52, "C18–C35": 1.52, "C32–C35": 1.54}, "bader_charge_e": 0.34, "bader_charges_e": {"Ir1": 0.57, "C2": 0.03, "C6": 0.07, "C9": -0.06, "C10": -0.13, "C12": -0.08, "C14": -0.11, "C16": -0.09, "C18": -0.08, "C20": -0.1, "C22": 0.05, "C25": 0.05, "C28": -0.11, "C30": -0.12, "C32": 0.04, "C35": 0.06}, "work_function_eV": {"the_layer_alone": 5.98, "with_it": 4.84}, "wavenumbers_cm-1": "27 39 41 54 65 68 89 98 102 133 157 183 198 219 228 250 273 299 316 326 362 384 412 442 479 492 525 566 593 600 658 681 691 760 772 792 794 807 813 823 829 838 853 866 879 882 885 892 953 966 974 977 985 1003 1026 1029 1041 1047 1052 1068 1106 1135 1159 1176 1195 1195 1205 1210 1245 1249 1273 1287 1294 1304 1310 1330 1339 1350 1360 1377 1378 1408 1409 1415 1417 1427 1429 1436 1455 1460 2429 2745 2849 2860 2867 2907 2927 2942 2961 2966 2970 2988 2994 3002 3006 3010 3028 3065 3130 3142 3167", "to_the_nearest_spectators_Å": ["H24–O(l) 2.48", "H13–O(l) 2.55", "H36–O(l) 2.66"], "structure_Å": "Ir1 0.00 0.00 4.32; C2 2.79 -3.68 3.46; H3 2.81 -4.18 4.44; H4 2.03 -4.18 2.84; H5 3.77 -3.82 2.98; C6 2.47 -2.19 3.59; H7 3.23 -1.67 4.19; H8 2.49 -1.73 2.58; C9 1.12 -1.98 4.21; C10 -0.16 -2.06 3.53; H11 -0.29 -2.29 2.47; C12 -1.21 -1.88 4.50; H13 -2.28 -1.93 4.31; C14 -0.58 -1.62 5.76; H15 -1.09 -1.42 6.70; C16 0.85 -1.71 5.58; H17 1.60 -1.56 6.35; C18 -0.76 1.69 5.40; H19 -1.28 1.36 6.31; C20 0.68 1.69 5.46; H21 1.12 1.33 6.40; C22 1.54 2.67 4.67; H23 2.41 2.96 5.28; H24 0.98 3.59 4.49; C25 2.03 2.06 3.34; H26 2.26 2.84 2.59; H27 2.97 1.51 3.51; C28 1.02 1.07 2.80; H29 1.44 0.34 2.08; C30 -0.40 1.30 2.72; H31 -0.94 0.69 1.92; C32 -1.07 2.62 3.07; H33 -1.94 2.77 2.39; H34 -0.39 3.46 2.86; C35 -1.56 2.63 4.53; H36 -2.61 2.31 4.56; H37 -1.53 3.66 4.94; O(l) 1.45 5.50 2.97; O(l) -3.65 -3.61 2.96; O(l) -3.91 0.59 3.00"}, "notes": ["Ir(EtCp)(cod)* is bound differently on the clean face (C to 1 Ir), so the two faces' values are of unlike states."], "run_times": ["a search for a fragment's layers with the learned potential PET-MAD (212 atoms): 5,103 s on 16 vCPUs (AMD EPYC).", "anneals by molecular dynamics, and relaxations with a learned potential, and not DFT (162 atoms): 127 s on one shared H100.", "relaxations with a learned potential, and not DFT, 2 runs (162 to 199 atoms): 2 to 3 s each on one shared H100.", "rev-vdW-DF2 relaxation of a slab in our DFT code, 9 runs (162 to 199 atoms): 165 to 6,590 s each on 16 vCPUs (AMD EPYC, Intel Xeon).", "a run of our DFT code that needed more memory, 3 runs (162 to 199 atoms): 282 to 388 s each on 16 vCPUs (AMD EPYC, Intel Xeon).", "rev-vdW-DF2 single point on a slab in our DFT code, with a search for lower electronic states, 2 runs (162 atoms): 805 to 1,127 s each on 32 vCPUs (AMD EPYC).", "a search for a fragment's poses with the learned potential PET-MAD (187 atoms): 888 s on 16 vCPUs (AMD EPYC).", "a search for a fragment's poses among spectators with the learned potential PET-MAD (199 atoms): 847 s on 16 vCPUs (AMD EPYC).", "r²SCAN+rVV10 single point on a slab in our DFT code, with a search for lower electronic states, 2 runs (162 to 199 atoms): 880 to 1,695 s each on 16 vCPUs (AMD EPYC, Intel Xeon).", "optB88-vdW single point on a slab in our DFT code, with a search for lower electronic states, 2 runs (162 to 199 atoms): 290 to 793 s each on 16 vCPUs (AMD EPYC, Intel Xeon).", "RPBE single point on a slab in our DFT code, with a search for lower electronic states, 2 runs (162 to 199 atoms): 220 to 272 s each on 16 vCPUs (AMD EPYC).", "rev-vdW-DF2 single point on a slab in our DFT code, with a search for lower electronic states (162 atoms): 399 s on 16 vCPUs (Intel Xeon).", "a run of our DFT code that needed more memory (199 atoms): 930 s on 32 vCPUs (AMD EPYC).", "rev-vdW-DF2 single point on a slab in our DFT code, with a search for lower electronic states (199 atoms): 718 s on 60 vCPUs (AMD EPYC).", "rev-vdW-DF2 force constants of an adsorbate by finite differences in our DFT code, 7 runs (199 atoms): 2,183 to 3,763 s each on 16 vCPUs (AMD EPYC, Intel Xeon)."]}